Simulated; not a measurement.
{"subject": "A step of wet etching: the Si–C bond of Si(OSiH₃)₃–CH₃, attacked in water by F⁻ with NH₄⁺, with 3 further water molecules", "context": "The cluster is a free molecule that stands for one site of a low-k organosilicate, with no lattice to hold it. The etchant is met in ammonium fluoride. Clusters and etchants are crossed systematically, so this needn't be a workable etch, and one step's rate isn't a film's etch rate.", "cluster_smiles": "[SiH3]O[Si:1](O[SiH3])(O[SiH3])[CH3:2]", "etchant_smiles": "[F-:3].[NH4+]", "numbered_atoms": "1 is the centre, 2 leaves it, and 3 or an atom like it attacks. Protons on N, O, S and halogens are free to move, so the names are of the starting forms.", "total_charge": 0, "method": {"search": "A learned potential (OrbMol-v2), with a correction for the solvent that we fitted to DFT, searched at random for the complexes, intermediates and saddles, with protons passing directly or by way of the other molecules. It kept only paths on which the named etchant breaks the named bond, though a water may bind the centre too, and which leave the cluster's other bonds whole. So an attack by another of the molecules, on another bond or on a capping group may be faster. Most of that search ran on a quicker network that we taught to copy the potential, which then refined the lowest. All structures are closed shells, so no path by way of radicals, or of the solid's own electrons and holes, was searched.", "structures_and_vibrations": "B3LYP-D4 in PySCF, in a C-PCM continuum of water with SMD's radii (but at least 2 Å for metals), then converged the lowest candidates, followed each saddle downhill to both its ends by relaxations in short steps, and gave the vibrations, by differences of its forces. Its basis is def2-SVP on H to F, and def2-TZVP on heavier atoms without the main groups' f functions, with diffuse functions on N, chalcogens and halogens. Every structure, vibration and energy here is from DFT or beyond. ", "energies": "Final energies are single points by PySCF, in the def2-TZVPD basis with density fitting, in SMD's continuum of water at 25 °C, with SMD18's radii for Br and I and at least 2 Å for each metal. Elements past Kr have def2's scalar-relativistic core potentials, and there is no other relativity, no spin–orbit coupling and no counterpoise correction. The second continuum is C-PCM, with 1.2 times the van der Waals radii (1.32 Å for H, and at least 2.4 Å for metals) and no surface tensions. The values in a vacuum are on the same structures. There most ions with two or more negative charges don't bind their last electrons, which only the basis holds in. CCSD(T) is a composite estimate of its basis limit in a vacuum, with ωB97M-V's solvation energy added: Hartree–Fock in quadruple zeta, MP2's correlation extrapolated from triple and quadruple zeta (both by PySCF), and Psi4's DLPNO-CCSD(T) less its local MP2 in triple zeta, with its normal cut-offs, but for a tight one on pairs and looser ones on triples. The bases are jun-cc-pV(n+d)Z for H, B to F and Al to Cl, cc-pwCVnZ for the d block, and aug-cc-pwCVnZ less its highest diffuse shell for the heavier p block, with core potentials from Cu on. The d block's outer cores and the heavier p block's d shells are correlated, and other cores are frozen. On 14 small reactions of ours, the local approximation was 0.014 eV (0.6% of their mean size) from canonical CCSD(T) on average, and at most 0.04 eV (3%), and bound every complex a little too weakly.", "charges_and_bond_orders": "Charges, Wiberg's bond orders (both in intrinsic atomic orbitals) and frontier levels are ωB97M-V's in SMD. Atoms are numbered by their lines in that point's own structure, and angles are in degrees.", "free_energies": "A free energy adds to each method's energy the zero-point and thermal terms of a rigid rotor and harmonic oscillator, with Grimme's free-rotor entropy for soft modes, at 1 mol/L. Each state is the lowest arrangement that was found for it, with no symmetry number or entropy of conformers, so values are for one bond. Changes of conformer and of hydrogen bonds, the moves of protons away from an intermediate's centre or within the reactants' and products' complexes, and a metal's uptake of water are all taken to be fast.", "barriers_and_rates": "The barrier is the largest rise in free energy along the path, from the separate reactants, their complex, or any intermediate that is reached before that rise's top. B3LYP-D4, with estimated thermal terms, judges which minima off the path are so reached. But where such a minimum seemed deep enough to raise the barrier, and its way in lay within about 30 kJ/mol of that top, ωB97M-V at 25 °C settles it for all methods. Every method's barrier is along the path that is lowest by ωB97M-V, which needn't be its own lowest. Rates are Eyring's, with no tunnelling or recrossing. The continuum is that of pure water at 25 °C at every temperature, which is a rough stand-in for a hot or concentrated bath, and its own entropy is counted in the energy. Bringing molecules together costs a gas's entropy here, so a barrier from the separate reactants probably grows too fast with temperature, by roughly 15 kJ/mol in 100 K, and these rates give no reliable activation energy."}, "known_errors": "These calculations missed their check against measurements, in every method. On 31 measured rates of molecules in water, ωB97M-V's barriers are 13 kJ/mol (17%) off on average, which is over a hundredfold in rate. It orders 49 of 53 clearly different pairs of molecules' rates rightly, but its differences are about as far off as the measured ones are large. Against 19 etch rates of Si, Ge and their compounds, each taken as one site's barrier, it's 27 kJ/mol (30%) off, and orders only 16 of 21 clear pairs rightly, so it doesn't predict selectivities. Its 22 activation energies are 30 kJ/mol (51%) too low on average. No molecule tested an oxidation, fluoride's attack on Si, or any bond of Si or Ge but Si–O, and nothing tested HfO₂, ZrO₂, a low-k film or any III–V compound but AlN. In our own tests, three new searches in place of the one, with an earlier and less thorough way of following them up, moved 102 barriers by 4 kJ/mol (6%) on average, 13 of them by over 10, and by at most 26. Converging and vibrating the structures again in a triple-zeta basis on every atom moved 21 smaller cases' barriers by 1.2 kJ/mol (1.4%) on average, and by at most 4. The forces leave out the grid's response. Adding it, on a finer grid, moved 34 structures' free energies by 0.3 kJ/mol on average (0.4% of a typical barrier), and by at most 3.", "separate_reactants": {"about": "The zero of every level is the cluster alone at 1 mol/L, and the etchant together with its waters at 1 mol/L, each in the continuum. That leaves out the coming together of F⁻ and NH₄⁺ from a dilute bath, whose free energy is −6 kJ/mol by ωB97M-V at 1 mol/L, from three waters round each. The etchant's waters are arranged as in a further search, for forms with fewer hydrogen bonds, whose softer vibrations lower the free energy. ", "cluster": {"centre": "Si2", "centre's_charge": 1.84, "centre's_neighbours": [{"atoms": "Si2–C1", "group": "CH₃, which leaves", "length_ang": 1.834, "bond_order": 0.82, "charge": -0.93}, {"atoms": "Si2–O3", "group": "O(Si)", "length_ang": 1.637, "bond_order": 0.72, "charge": -1.01, "hydrogen_bonds_accepted": 0, "angle_from_the_leaving_atom": 111}, {"atoms": "Si2–O5", "group": "O(Si)", "length_ang": 1.637, "bond_order": 0.72, "charge": -1.01, "hydrogen_bonds_accepted": 0, "angle_from_the_leaving_atom": 111}, {"atoms": "Si2–O7", "group": "O(Si)", "length_ang": 1.637, "bond_order": 0.72, "charge": -1.01, "hydrogen_bonds_accepted": 0, "angle_from_the_leaving_atom": 111}], "highest_filled_eV": -10.901, "lowest_empty_eV": 0.839}, "etchant_with_its_waters": {"molecules": "F⁻ + NH₄⁺ + 3 H₂O", "highest_filled_eV": -11.274, "imaginary_modes_counted_as_real_per_cm": ["50i", "33i", "23i", "15i"]}}, "mechanism": "direct: no adduct of the new group was found to lie on the path", "lowest_path_found": [{"point": "the reactants' complex", "molecules": "Si₄CH₁₂O₃ + F⁻ + NH₄⁺ + 3 H₂O", "free_energy_at_25_C_kJ_per_mol": {"ωB97M-V": 47.0, "PBE0-D3(BJ)": 42.2, "r²SCAN-D4": 42.2, "LC-ωPBE-D3(BJ)": 48.5, "ωB97M-V in C-PCM": 48.3}, "energy_without_thermal_terms_by_ωB97M-V_kJ_per_mol": -36.4, "centre": "Si3", "centre's_charge": 1.83, "centre's_neighbours": [{"atoms": "Si3–C8", "group": "CH₃, which leaves", "length_ang": 1.837, "bond_order": 0.81, "charge": -0.94}, {"atoms": "Si3–O2", "group": "O(Si)", "length_ang": 1.642, "bond_order": 0.71, "charge": -1.0, "hydrogen_bonds_accepted": 1, "angle_from_the_leaving_atom": 112}, {"atoms": "Si3–O4", "group": "O(Si)", "length_ang": 1.642, "bond_order": 0.71, "charge": -1.0, "hydrogen_bonds_accepted": 1, "angle_from_the_leaving_atom": 111}, {"atoms": "Si3–O6", "group": "O(Si)", "length_ang": 1.627, "bond_order": 0.74, "charge": -1.0, "hydrogen_bonds_accepted": 0, "angle_from_the_leaving_atom": 112}]}, {"point": "saddle 1", "what": "Between the two ends of its descents, Si3–F9 forms, Si3–C8 breaks and H27 moves from N10 to C8.", "unstable_mode_per_cm": "1419i", "that_mode_mostly_changes": ["N10–H27", "C8–H27"], "free_energy_at_25_C_kJ_per_mol": {"ωB97M-V": 192.6, "PBE0-D3(BJ)": 196.1, "r²SCAN-D4": 182.7, "LC-ωPBE-D3(BJ)": 200.7, "ωB97M-V in C-PCM": 198.5}, "energy_without_thermal_terms_by_ωB97M-V_kJ_per_mol": 140.5, "centre": "Si3", "centre's_charge": 1.88, "centre's_neighbours": [{"atoms": "Si3–C8", "group": "CH₄, which leaves", "length_ang": 2.284, "bond_order": 0.32, "charge": -0.89}, {"atoms": "Si3–O2", "group": "O(Si)", "length_ang": 1.637, "bond_order": 0.73, "charge": -1.0, "hydrogen_bonds_accepted": 0, "angle_from_the_leaving_atom": 89}, {"atoms": "Si3–O4", "group": "O(Si)", "length_ang": 1.626, "bond_order": 0.72, "charge": -1.0, "hydrogen_bonds_accepted": 0, "angle_from_the_leaving_atom": 86}, {"atoms": "Si3–O6", "group": "O(Si)", "length_ang": 1.634, "bond_order": 0.72, "charge": -1.0, "hydrogen_bonds_accepted": 0, "angle_from_the_leaving_atom": 92}, {"atoms": "Si3–F9", "group": "F", "length_ang": 1.757, "bond_order": 0.45, "charge": -0.57, "hydrogen_bonds_accepted": 3, "angle_from_the_leaving_atom": 177}], "other_changing_bonds": [{"atoms": "C8–H27", "length_ang": 1.394, "bond_order": 0.43}, {"atoms": "N10–H27", "length_ang": 1.355, "bond_order": 0.39}], "other_imaginary_modes_counted_as_real_per_cm": ["14i"]}, {"point": "the products' complex", "molecules": "Si₄H₁₀O₄F⁻ + CH₄ + NH₄⁺ + 2 H₂O", "free_energy_at_25_C_kJ_per_mol": {"ωB97M-V": -51.0, "PBE0-D3(BJ)": -39.5, "r²SCAN-D4": -55.8, "LC-ωPBE-D3(BJ)": -40.0, "ωB97M-V in C-PCM": -59.0}, "energy_without_thermal_terms_by_ωB97M-V_kJ_per_mol": -135.4, "centre": "Si3", "centre's_charge": 1.89, "centre's_neighbours": [{"atoms": "Si3–C8", "group": "CH₄, which leaves", "length_ang": 4.555, "bond_order": 0, "charge": -0.67}, {"atoms": "Si3–O2", "group": "O(Si)", "length_ang": 1.763, "bond_order": 0.53, "charge": -1.02, "hydrogen_bonds_accepted": 1}, {"atoms": "Si3–O4", "group": "O(Si)", "length_ang": 1.671, "bond_order": 0.66, "charge": -1.01, "hydrogen_bonds_accepted": 0}, {"atoms": "Si3–O6", "group": "O(Si)", "length_ang": 1.669, "bond_order": 0.67, "charge": -1.02, "hydrogen_bonds_accepted": 0}, {"atoms": "Si3–F9", "group": "F", "length_ang": 1.745, "bond_order": 0.46, "charge": -0.63, "hydrogen_bonds_accepted": 0}, {"atoms": "Si3–O12", "group": "OH", "length_ang": 1.688, "bond_order": 0.67, "charge": -0.87, "hydrogen_bonds_accepted": 1}]}], "barrier": {"at_25_C_kJ_per_mol": {"ωB97M-V": 192.6, "PBE0-D3(BJ)": 196.1, "r²SCAN-D4": 182.7, "LC-ωPBE-D3(BJ)": 200.7, "ωB97M-V in C-PCM": 198.5}, "range_over_the_methods_kJ_per_mol": 18.0, "that_range_as_percent_of_ωB97M-V's_barrier": 9, "by_ωB97M-V_it_runs": "from the separate reactants to saddle 1", "its_parts_by_ωB97M-V_kJ_per_mol": {"energy_in_a_vacuum": 87.9, "the_continuum": 52.6, "zero_point_energy": -6.5, "thermal_enthalpy": 1.1, "minus_T_times_entropy": 57.6}, "the_same_rise_by_the_structures'_B3LYP-D4_kJ_per_mol": 219.0}, "rates": [{"celsius": 25, "barrier_by_ωB97M-V_kJ_per_mol": 192.6, "log10_of_the_rate_per_second_with_1_mol_per_L_of_etchant_with_its_parts_together": {"ωB97M-V": -21.0, "PBE0-D3(BJ)": -21.6, "r²SCAN-D4": -19.2, "LC-ωPBE-D3(BJ)": -22.4, "ωB97M-V in C-PCM": -22.0}}, {"celsius": 80, "barrier_by_ωB97M-V_kJ_per_mol": 202.7, "log10_of_the_rate_per_second_with_1_mol_per_L_of_etchant_with_its_parts_together": {"ωB97M-V": -17.1, "PBE0-D3(BJ)": -17.6, "r²SCAN-D4": -15.6, "LC-ωPBE-D3(BJ)": -18.3, "ωB97M-V in C-PCM": -18.0}}], "another_path": {"mechanism": "associative: the centre takes a new group, and the bond breaks afterwards", "points": ["the reactants' complex", {"point": "saddle 2", "what": "Between the two ends of its descents, Si3–F9 forms.", "unstable_mode_per_cm": "111i", "that_mode_mostly_changes": ["Si3–F9"], "free_energy_at_25_C_kJ_per_mol": {"ωB97M-V": 63.7, "PBE0-D3(BJ)": 69.9, "r²SCAN-D4": 61.8, "LC-ωPBE-D3(BJ)": 73.4, "ωB97M-V in C-PCM": 60.7}, "energy_without_thermal_terms_by_ωB97M-V_kJ_per_mol": -27.5, "centre": "Si3", "centre's_charge": 1.79, "centre's_neighbours": [{"atoms": "Si3–C8", "group": "CH₃, which leaves", "length_ang": 1.855, "bond_order": 0.81, "charge": -0.91}, {"atoms": "Si3–O2", "group": "O(Si)", "length_ang": 1.656, "bond_order": 0.71, "charge": -1.0, "hydrogen_bonds_accepted": 0, "angle_from_the_leaving_atom": 120}, {"atoms": "Si3–O4", "group": "O(Si)", "length_ang": 1.672, "bond_order": 0.68, "charge": -0.99, "hydrogen_bonds_accepted": 1, "angle_from_the_leaving_atom": 118}, {"atoms": "Si3–O6", "group": "O(Si)", "length_ang": 1.705, "bond_order": 0.61, "charge": -1.03, "hydrogen_bonds_accepted": 0, "angle_from_the_leaving_atom": 102}, {"atoms": "Si3–F9", "group": "F", "length_ang": 2.155, "bond_order": 0.22, "charge": -0.63, "hydrogen_bonds_accepted": 2, "angle_from_the_leaving_atom": 83}]}, {"point": "intermediate 1", "what": "an adduct", "molecules": "Si₄CH₁₂O₃F⁻ + NH₄⁺ + 3 H₂O", "free_energy_at_25_C_kJ_per_mol": {"ωB97M-V": 56.3, "PBE0-D3(BJ)": 60.7, "r²SCAN-D4": 54.7, "LC-ωPBE-D3(BJ)": 64.1, "ωB97M-V in C-PCM": 51.3}, "energy_without_thermal_terms_by_ωB97M-V_kJ_per_mol": -35.8, "centre": "Si3", "centre's_charge": 1.79, "centre's_neighbours": [{"atoms": "Si3–C8", "group": "CH₃, which leaves", "length_ang": 1.871, "bond_order": 0.78, "charge": -0.91}, {"atoms": "Si3–O2", "group": "O(Si)", "length_ang": 1.674, "bond_order": 0.68, "charge": -1.0, "hydrogen_bonds_accepted": 0, "angle_from_the_leaving_atom": 122}, {"atoms": "Si3–O4", "group": "O(Si)", "length_ang": 1.798, "bond_order": 0.49, "charge": -1.01, "hydrogen_bonds_accepted": 1, "angle_from_the_leaving_atom": 94}, {"atoms": "Si3–O6", "group": "O(Si)", "length_ang": 1.694, "bond_order": 0.65, "charge": -0.99, "hydrogen_bonds_accepted": 1, "angle_from_the_leaving_atom": 120}, {"atoms": "Si3–F9", "group": "F", "length_ang": 1.8, "bond_order": 0.42, "charge": -0.62, "hydrogen_bonds_accepted": 1, "angle_from_the_leaving_atom": 90}]}, {"point": "saddle 3", "what": "Between the two ends of its descents, Si3–O12 forms, Si3–C8 breaks and H32 moves from O12 to C8.", "unstable_mode_per_cm": "1404i", "that_mode_mostly_changes": ["C8–H32", "O12–H32"], "free_energy_at_25_C_kJ_per_mol": {"ωB97M-V": 194.2, "PBE0-D3(BJ)": 195.7, "r²SCAN-D4": 179.6, "LC-ωPBE-D3(BJ)": 200.7, "ωB97M-V in C-PCM": 190.1}, "energy_without_thermal_terms_by_ωB97M-V_kJ_per_mol": 112.4, "centre": "Si3", "centre's_charge": 1.81, "centre's_neighbours": [{"atoms": "Si3–C8", "group": "CH₃, which leaves", "length_ang": 2.209, "bond_order": 0.37, "charge": -0.91}, {"atoms": "Si3–O2", "group": "O(Si)", "length_ang": 1.705, "bond_order": 0.6, "charge": -1.01, "hydrogen_bonds_accepted": 0, "angle_from_the_leaving_atom": 93}, {"atoms": "Si3–O4", "group": "O(Si)", "length_ang": 1.733, "bond_order": 0.57, "charge": -0.99, "hydrogen_bonds_accepted": 1, "angle_from_the_leaving_atom": 169}, {"atoms": "Si3–O6", "group": "O(Si)", "length_ang": 1.735, "bond_order": 0.56, "charge": -1.0, "hydrogen_bonds_accepted": 1, "angle_from_the_leaving_atom": 89}, {"atoms": "Si3–F9", "group": "F", "length_ang": 1.716, "bond_order": 0.49, "charge": -0.62, "hydrogen_bonds_accepted": 0, "angle_from_the_leaving_atom": 86}, {"atoms": "Si3–O12", "group": "OH₂", "length_ang": 1.945, "bond_order": 0.37, "charge": -0.8, "hydrogen_bonds_accepted": 0, "angle_from_the_leaving_atom": 76}], "other_changing_bonds": [{"atoms": "C8–H32", "length_ang": 1.426, "bond_order": 0.34}, {"atoms": "O12–H32", "length_ang": 1.189, "bond_order": 0.43}], "other_imaginary_modes_counted_as_real_per_cm": ["14i"]}, "the products' complex"], "barrier_at_25_C_kJ_per_mol": {"ωB97M-V": 194.2, "PBE0-D3(BJ)": 195.7, "r²SCAN-D4": 179.6, "LC-ωPBE-D3(BJ)": 200.7, "ωB97M-V in C-PCM": 190.1}}, "net_reaction": {"about": "That bond's reaction with the neutral reagent, between separate molecules in the continuum with no explicit water, each at 1 mol/L but for water, which is pure. Against eight measured equilibria, ωB97M-V's net reactions are 28 kJ/mol (109%) too favourable for the four in which HF replaces a borate's OH, and 6 (47%) off on average for the rest. Against the NBS tables (Wagman et al., J. Phys. Chem. Ref. Data 11, Suppl. 2, 1982), ωB97M-V in SMD hydrates a lone HF 14 kJ/mol (43%) too weakly, and a water 4 kJ/mol (16%) too strongly, which by itself makes the side with HF too high.", "smiles": "C[Si](O[SiH3])(O[SiH3])O[SiH3] + F >> C + F[Si](O[SiH3])(O[SiH3])O[SiH3]", "free_energy_at_25_C_kJ_per_mol": {"ωB97M-V": -127.2, "PBE0-D3(BJ)": -119.4, "r²SCAN-D4": -133.6, "LC-ωPBE-D3(BJ)": -120.0, "CCSD(T)": -130.6, "ωB97M-V in C-PCM": -133.4}, "energy_without_thermal_terms_by_ωB97M-V_kJ_per_mol": -124.4}, "other_saddles_or_held_points": {"about": "These are the structures' own B3LYP-D4 energies, with no thermal terms, above the reactants' complex. None is on the paths above.", "list": [{"between": ["the reactants' complex", "an adduct"], "is_a_saddle": true, "energy_kJ_per_mol": 108.0, "changing_bonds_ang": ["Si–F 2.33", "Si–O 1.97"]}]}, "starts_in_the_search": 7093, "series": ["Si–CH₃, with OH or OSiH₃ on the centre, in which what changes is the number of OSiH₃ groups on the centre", "Si(OSiH₃)₃–CH₃ with each etchant"], "structures_ang": {"the separate cluster": ["C -0.436 2.514 -1.015", "Si -0.142 0.832 -0.345", "O -1.552 0.116 0.077", "Si -2.288 -0.923 1.121", "O 0.814 0.897 0.982", "Si 1.932 0.108 1.898", "O 0.594 -0.116 -1.459", "Si 0.783 -1.652 -2.021", "H 0.515 2.979 -1.320", "H -0.908 3.155 -0.255", "H -1.099 2.469 -1.893", "H -1.984 -0.538 2.520", "H -1.806 -2.304 0.877", "H -3.748 -0.852 0.884", "H 2.375 1.025 2.972", "H 1.325 -1.108 2.493", "H 3.090 -0.284 1.059", "H -0.543 -2.267 -2.273", "H 1.557 -1.586 -3.281", "H 1.519 -2.465 -1.022"], "the reactants' complex": ["Si 2.964 1.244 1.162", "O 1.359 0.834 1.092", "Si -0.144 1.476 0.935", "O -0.588 1.228 -0.626", "Si -1.929 1.106 -1.588", "O -1.152 0.607 1.872", "Si -1.382 -0.303 3.225", "C -0.172 3.262 1.361", "F 1.821 -2.083 -1.973", "N -0.604 -2.631 -2.739", "O -1.602 -2.482 -0.075", "O 1.792 0.531 -2.274", "O 1.016 -2.006 0.509", "H 3.328 1.534 2.568", "H 3.744 0.091 0.665", "H 3.215 2.441 0.326", "H -1.526 0.412 -2.830", "H -2.976 0.325 -0.886", "H -2.441 2.460 -1.903", "H -2.549 -1.183 2.993", "H -1.647 0.586 4.381", "H -0.176 -1.122 3.495", "H 0.138 3.417 2.407", "H -1.188 3.670 1.238", "H 0.510 3.830 0.708", "H -1.143 -2.593 -1.846", "H -0.966 -1.928 -3.390", "H -0.697 -3.558 -3.163", "H 0.421 -2.425 -2.505", "H -0.688 -2.240 0.230", "H -2.158 -1.717 0.135", "H 1.828 -0.455 -2.166", "H 1.046 0.805 -1.713", "H 1.375 -2.044 -0.421", "H 1.170 -1.087 0.792"], "saddle 1": ["Si -2.845 -0.193 -1.156", "O -1.696 0.005 0.012", "Si -0.071 -0.081 0.185", "O 0.614 -1.433 0.773", "Si 0.613 -2.748 1.751", "O 0.909 1.191 -0.122", "Si 2.203 2.037 0.434", "C -0.308 0.538 2.370", "F 0.121 -0.645 -1.468", "N -1.397 2.684 1.092", "O 0.185 1.265 -3.545", "O -0.173 -3.420 -1.902", "O 2.893 -1.141 -1.952", "H -4.152 0.110 -0.529", "H -2.608 0.743 -2.281", "H -2.848 -1.586 -1.661", "H 1.353 -3.833 1.068", "H -0.779 -3.182 2.021", "H 1.286 -2.425 3.032", "H 3.182 1.118 1.062", "H 2.823 2.727 -0.720", "H 1.762 3.041 1.432", "H 0.751 0.337 2.594", "H -0.914 -0.344 2.627", "H -0.598 1.292 3.127", "H -1.037 3.500 1.595", "H -0.814 1.556 1.563", "H -1.248 2.839 0.093", "H -2.406 2.635 1.255", "H -0.746 1.529 -3.589", "H 0.207 0.609 -2.824", "H 0.684 -3.800 -1.658", "H -0.063 -2.464 -1.752", "H 3.179 -1.481 -1.091", "H 1.940 -0.979 -1.836"], "the products' complex": ["Si 2.021 2.021 1.288", "O 0.939 0.931 0.720", "Si 1.136 -0.366 -0.458", "O 2.795 -0.170 -0.437", "Si 4.058 -0.882 -1.210", "O 0.409 -1.446 0.586", "Si -0.013 -3.030 0.486", "C -2.162 2.775 -0.475", "F 1.300 -1.626 -1.653", "N -1.412 0.423 2.100", "O -3.190 -0.883 0.369", "O 0.178 0.452 -1.581", "O -2.174 -0.816 -2.171", "H 3.094 1.399 2.105", "H 1.269 2.958 2.165", "H 2.651 2.813 0.200", "H 5.292 -0.226 -0.711", "H 3.983 -0.691 -2.680", "H 4.139 -2.333 -0.909", "H -0.710 -3.368 1.753", "H -0.937 -3.299 -0.642", "H 1.178 -3.906 0.357", "H -2.677 1.821 -0.297", "H -1.234 2.803 0.114", "H -2.811 3.609 -0.173", "H -1.202 -0.180 2.902", "H -0.519 0.648 1.596", "H -2.068 -0.077 1.453", "H -1.850 1.285 2.438", "H -2.837 -0.908 -0.557", "H -3.336 -1.810 0.612", "H -1.923 2.867 -1.545", "H -0.127 1.308 -1.245", "H -1.296 -0.384 -2.028", "H -1.962 -1.712 -2.473"], "saddle 2": ["Si -2.652 -1.649 -0.652", "O -1.963 -0.843 0.607", "Si -0.918 0.427 0.801", "O 0.712 0.054 0.817", "Si 1.638 -0.550 2.051", "O -1.089 0.552 2.493", "Si -2.091 -0.102 3.606", "C -1.406 2.127 0.244", "F -0.646 0.093 -1.311", "N 1.193 -1.784 -1.717", "O 2.313 1.715 -0.855", "O 3.701 -0.469 -1.706", "O 0.421 1.886 -2.882", "H -1.690 -2.522 -1.365", "H -3.686 -2.525 -0.043", "H -3.329 -0.742 -1.608", "H 0.981 -1.716 2.688", "H 2.914 -0.983 1.435", "H 1.923 0.484 3.074", "H -3.518 0.170 3.288", "H -1.912 -1.573 3.721", "H -1.777 0.511 4.921", "H -1.760 2.733 1.091", "H -2.204 2.074 -0.512", "H -0.550 2.642 -0.218", "H 0.466 -1.035 -1.558", "H 1.008 -2.267 -2.602", "H 2.147 -1.356 -1.747", "H 1.149 -2.469 -0.956", "H 1.737 1.189 -0.263", "H 1.724 1.915 -1.620", "H 4.070 -0.312 -2.588", "H 3.293 0.395 -1.436", "H -0.078 1.238 -2.319", "H -0.117 2.692 -2.880"], "intermediate 1": ["Si 3.900 0.358 0.651", "O 2.373 0.841 0.285", "Si 0.863 0.120 0.295", "O 0.152 1.594 -0.452", "Si 0.831 3.065 -0.693", "O 0.400 -0.780 -1.063", "Si 0.077 -0.289 -2.607", "C -0.244 0.179 1.803", "F 1.632 -1.385 0.913", "N -2.610 1.428 -0.344", "O 0.261 -3.395 2.045", "O -1.207 -2.931 -0.290", "O -3.332 -1.254 0.011", "H 4.033 -0.038 2.074", "H 4.786 1.523 0.403", "H 4.347 -0.763 -0.213", "H 1.927 3.044 -1.694", "H -0.243 3.953 -1.215", "H 1.348 3.668 0.563", "H 0.085 -1.519 -3.437", "H 1.114 0.638 -3.120", "H -1.259 0.341 -2.732", "H 0.283 -0.173 2.703", "H -1.102 -0.496 1.647", "H -0.640 1.186 1.994", "H -1.565 1.531 -0.401", "H -2.871 0.416 -0.237", "H -3.037 1.802 -1.198", "H -2.961 1.957 0.461", "H -0.158 -3.064 2.854", "H 0.811 -2.645 1.721", "H -0.572 -2.251 -0.604", "H -0.830 -3.207 0.576", "H -4.009 -1.557 -0.611", "H -2.582 -1.900 -0.086"], "saddle 3": ["Si -1.246 0.445 -3.164", "O -0.798 -0.337 -1.808", "Si -1.106 -0.139 -0.143", "O -0.023 1.184 0.142", "Si -0.303 2.752 0.530", "O 0.077 -1.321 0.321", "Si 0.844 -2.468 -0.563", "C -2.632 -1.736 -0.101", "F -2.414 0.941 -0.402", "N 1.411 -0.298 2.543", "O 2.389 1.032 -1.097", "O -1.662 -0.195 1.720", "O 3.675 0.807 1.301", "H -2.690 0.255 -3.467", "H -0.460 -0.111 -4.295", "H -0.980 1.906 -3.085", "H -0.858 3.531 -0.605", "H -1.228 2.877 1.686", "H 1.004 3.349 0.906", "H 1.804 -1.892 -1.540", "H 1.616 -3.299 0.396", "H -0.101 -3.347 -1.295", "H -2.290 -2.077 -1.086", "H -3.679 -1.411 -0.206", "H -2.596 -2.634 0.542", "H 0.870 -0.723 1.753", "H 1.669 -1.020 3.223", "H 2.275 0.155 2.160", "H 0.827 0.403 3.008", "H 1.478 1.013 -0.710", "H 2.458 0.220 -1.622", "H -2.237 -0.992 1.050", "H -2.296 0.510 1.930", "H 3.915 1.703 1.583", "H 3.288 0.916 0.394"]}, "run_times": ["search by a learned potential (OrbMol-v2) plus a model of solvation (35 atoms): 1,089 s on 32 vCPUs (AMD EPYC).", "convergence of saddles, with the descents to their ends, by B3LYP-D4 in C-PCM water, in PySCF, 5 runs (35 atoms): 933 to 3,476 s each on 16 vCPUs (AMD EPYC, Intel Xeon).", "relaxation of the lowest candidates by B3LYP-D4 in C-PCM water, in PySCF, 3 runs (35 atoms): 493 to 777 s each on 16 vCPUs (AMD EPYC).", "vibrations by B3LYP-D4 in C-PCM water, in PySCF, 6 runs (35 atoms): 1,069 to 1,311 s each on 32 vCPUs (AMD EPYC).", "search by a learned potential (OrbMol-v2) plus a model of solvation, 3 runs (15 to 20 atoms): 192 to 397 s each on 16 vCPUs (AMD EPYC).", "relaxation of the lowest candidates by B3LYP-D4 in C-PCM water, in PySCF, 2 runs (17 to 20 atoms): 205 to 213 s each on 8 vCPUs (AMD EPYC).", "vibrations by B3LYP-D4 in C-PCM water, in PySCF, 2 runs (17 to 20 atoms): 227 to 328 s each on 16 vCPUs (AMD EPYC).", "relaxation of the lowest candidates by B3LYP-D4 in C-PCM water, in PySCF, 3 runs (2 to 15 atoms): 12 to 152 s each on 4 vCPUs (AMD EPYC).", "vibrations by B3LYP-D4 in C-PCM water, in PySCF, 3 runs (2 to 15 atoms): 7 to 250 s each on 4 vCPUs (AMD EPYC).", "search by a learned potential (OrbMol-v2) plus a model of solvation, 2 runs (2 to 5 atoms): 11 to 12 s each on 4 vCPUs (AMD EPYC).", "def2-TZVPD single points in PySCF, in four functionals in SMD water, and in ωB97M-V also in C-PCM and a vacuum, 6 runs (35 atoms): 796 to 1,170 s each on 8 vCPUs (AMD EPYC, Intel Xeon).", "def2-TZVPD single points in PySCF, in four functionals in SMD water, and in ωB97M-V also in C-PCM and a vacuum, 5 runs (2 to 20 atoms): 11 to 327 s each on 4 vCPUs (AMD EPYC)."]}